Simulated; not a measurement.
{"material": "WB₂ on ZnO(000-1)", "family": "contacts to zinc oxide and gallium oxide", "design": {"semiconductor": "ZnO", "face": "(000-1)", "contact": "WB2"}, "name": "WB₂ on ZnO(000-1)", "semiconductor": "ZnO", "semiconductor_face": "(000-1)", "contact": "WB2", "contact_structure": "relaxed from COD 1510852", "contact_space_group": "P6_3/mmc", "spin": "none, so any magnetic order is left out", "terminating_element": null, "segregated_element": null, "method": "Periodic cells of alternating semiconductor and contact, each with two interfaces and its own orientation of the contact, which takes the strain. The learned potential PET-MAD chose each cell's endings and arrangement. Our DFT code then relaxed all but the semiconductor's middle in r²SCAN (PAW, 480 eV). A barrier joins r²SCAN's Fermi level to the bulk's HSE06 band edges through the electrostatic potential in that middle, with spin–orbit coupling in the valence edge. It is the named face's, and the interface energy is the mean of that face's and the opposite one's. The interface energy is against the bulk semiconductor and the strained contact, whose strain energy is the learned potential's, at the chemical potentials given, which are in the middle of any range that is left free, and against the pure element for any added atoms. That with no reservoir has each cell at the potentials that favour it least, of those that the two crystals allow. A relaxation has settled once its forces are under 0.12 eV/Å and the next step promises under 0.03 eV, or once they are under 0.35 eV/Å and two steps have gained under 0.03 eV.", "check_against_measurements": {"summary": "This method failed its comparison with measurements on such contacts. Against published electron barriers of 28 contacts on ZnO and β-Ga₂O₃, it was 0.57 eV off (root mean square), and 0.28 eV too low on average. The difference between two contacts was 0.75 eV off, which is worse than the 0.25 eV of predicting none, as it makes barriers vary with the metal far more than measured ones do. Compounds and interface energies are unchecked. That comparison came before the search was made to favour stoichiometric faces, and a rerun of most of its cases was still worse than predicting none. The calculated gaps of ZnO and β-Ga₂O₃ are only 2.50 and 4.19 eV, against a measured 3.35 (as quoted in Allen's thesis, University of Canterbury, 2008) and 4.88 (as quoted by Mock et al., Physical Review B 96, 245205, 2017), so hole barriers are probably too low. So these values are this method's, and aren't known to be a real contact's.", "properties": {}}, "notes": ["with one cell, the barrier is that of the arrangement found, and another search could give a different one", "on this polar face the barrier is rough, as the potential's slope in the semiconductor's middle is followed in a straight line to the face", "every interface is clean and at 0 K; the search lets the outer 3 to 4 Å of each crystal mix, which for a reactive metal can take up most or all of the contact, as that may be only 11 Å thick", "the search is short and can miss the lowest arrangement, and the barriers have no image lowering or band bending", "the k-mesh is shifted to leave out the zone's centre, so states at a band's very edge aren't sampled; a negative barrier means that the Fermi level lies in the band, and its size is rough", "VASP supplied the band edges' small steps from the k-mesh to the true extrema, and the spin–orbit shift", "in choosing the cells, any more or less O than a stoichiometric face has was priced at whichever end of the semiconductor's range of chemical potentials favours it least", "the search could add or remove outer atoms, so the element that meets the contact needn't be the one that usually ends this face"], "caution": "Some of these results are doubtful; see the notes after them.", "electron_barrier_eV": -0.15, "hole_barrier_eV": 2.65, "hse06_band_gap_eV": 2.5, "interface_energy_J_per_m2": 2.04, "interface_energy_with_no_reservoir_J_per_m2": 2.23, "values_are": "means over the cells", "cells_without_a_result": 0, "barrier_standard_error_eV": 0.27, "barrier_standard_error_is": "from the 0.27 eV by which such a contact's cells usually scatter", "chemical_potentials_against_the_elements_eV": {"Zn": -1.64, "O": -1.64, "W": -0.5, "B": -0.25}, "cells": [{"contact_face": "(0001)", "contact_strains_percent": [-5.1, -5.1], "area_angstrom2": 63.6, "formula": "B90O63W42Zn63", "electron_barrier_eV": -0.15, "hole_barrier_eV": 2.65, "interface_energy_J_per_m2": 2.04, "rough_electron_barrier_at_the_opposite_face_eV": -0.65, "k_mesh": [4, 4, 1], "largest_force_eV_per_angstrom": 0.118, "relaxation_settled": true, "thickest_mixed_layer_angstrom": 0.0, "contact_atoms": 132, "contact_atoms_over_3.6_angstrom_from_the_semiconductors": 92, "structure_from_the_learned_potential": {"lattice_angstrom": [[6.478, 5.61, 0.0], [-8.097, 2.805, 0.0], [3.539, 1.745, 41.45]], "species": ["B", "B", "B", "B", "B", "B", "B", "B", "B", "W", "W", "W", "W", "W", "W", "W", "W", "W", "B", "B", "B", "B", "B", "B", "B", "B", "B", "B", "B", "B", "B", "B", "B", "B", "B", "B", "W", "Zn", "Zn", "Zn", "Zn", "Zn", "O", "O", "O", "O", "O", "O", "O", "Zn", "Zn", "Zn", "Zn", "Zn", "Zn", "O", "O", "O", "O", "O", "O", "O", "Zn", "Zn", "Zn", "Zn", "Zn", "Zn", "Zn", "Zn", "Zn", "Zn", "O", "O", "O", "O", "O", "O", "O", "Zn", "Zn", "Zn", "Zn", "Zn", "Zn", "Zn", "O", "O", "O", "O", "O", "O", "O", "Zn", "Zn", "Zn", "Zn", "Zn", "Zn", "Zn", "O", "O", "O", "O", "O", "O", "O", "Zn", "Zn", "Zn", "Zn", "Zn", "Zn", "Zn", "O", "O", "O", "O", "O", "O", "O", "Zn", "Zn", "Zn", "Zn", "Zn", "Zn", "Zn", "O", "O", "O", "O", "O", "O", "O", "Zn", "Zn", "Zn", "Zn", "Zn", "Zn", "Zn", "O", "O", "O", "O", "O", "O", "O", "Zn", "Zn", "Zn", "Zn", "Zn", "Zn", "O", "O", "O", "O", "O", "O", "O", "Zn", "W", "W", "W", "W", "W", "B", "B", "B", "B", "B", "B", "B", "B", "B", "B", "B", "B", "B", "B", "B", "B", "B", "B", "W", "W", "W", "W", "W", "W", "W", "W", "W", "B", "B", "B", "B", "B", "B", "B", "B", "B", "B", "B", "B", "B", "B", "B", "B", "B", "B", "W", "W", "W", "W", "W", "W", "W", "W", "W", "B", "B", "B", "B", "B", "B", "B", "B", "B", "B", "B", "B", "B", "B", "B", "B", "B", "B", "W", "W", "W", "W", "W", "W", "W", "W", "W", "B", "B", "B", "B", "B", "B", "B", "B", "B"], "cartesian_positions_angstrom": [[-5.424, 4.884, -16.33], [2.132, 4.887, -16.329], [-3.264, 6.756, -16.33], [-7.583, 3.018, -16.333], [-0.566, 5.82, -16.334], [-4.883, 2.08, -16.334], [-0.032, 3.014, -16.327], [-2.182, 1.152, -16.328], [-2.72, 3.946, -16.329], [1.056, 1.775, -14.714], [2.676, 6.442, -14.722], [5.378, 5.508, -14.718], [-1.644, 2.708, -14.703], [0.513, 4.578, -14.716], [-4.348, 3.636, -14.722], [-2.19, 5.511, -14.725], [-0.025, 7.382, -14.718], [3.21, 3.64, -14.698], [-2.19, 1.13, -13.076], [-2.726, 3.959, -13.073], [-3.29, 2.385, -13.012], [-0.016, 3.015, -13.051], [-1.104, 4.284, -13.022], [-0.544, 1.434, -13.034], [-4.898, 2.082, -13.057], [-7.566, 3.003, -13.048], [1.601, 3.333, -13.012], [-0.567, 5.836, -13.06], [-5.429, 4.886, -13.028], [-3.255, 6.753, -13.044], [1.046, 6.129, -13.051], [2.134, 4.9, -13.027], [3.748, 5.191, -13.021], [-3.806, 5.2, -13.041], [-1.647, 7.08, -13.02], [-5.946, 3.33, -13.02], [-1.647, 2.674, -11.592], [3.212, 5.598, -10.898], [-4.888, 2.8, -10.903], [-3.397, 5.788, -11.016], [0.144, 5.717, -11.016], [0.039, 0.006, -10.896], [-3.17, 3.689, -10.167], [-1.603, 1.032, -10.222], [-0.098, 3.736, -10.164], [1.658, 6.564, -10.111], [-1.656, 6.498, -10.063], [3.18, 3.765, -10.09], [-6.472, 3.749, -10.11], [1.632, 2.781, -10.894], [-1.649, 4.636, -9.41], [1.609, 6.485, -8.155], [-1.622, 6.71, -7.99], [3.297, 3.759, -8.141], [-6.486, 3.745, -8.156], [1.721, 2.78, -7.475], [-0.041, 5.578, -7.552], [-4.956, 2.724, -7.475], [-1.67, 8.538, -7.5], [3.268, 5.631, -7.538], [-3.196, 5.564, -7.556], [-1.629, 2.872, -7.565], [0.142, 3.653, -8.026], [-1.657, 1.011, -8.244], [-3.406, 3.638, -8.023], [-4.884, 2.778, -5.472], [-3.233, 5.604, -5.52], [-1.624, 2.815, -5.532], [-0.005, 5.605, -5.52], [-0.02, 0.038, -5.493], [1.65, 2.804, -5.472], [3.247, 5.617, -5.542], [-6.484, 3.742, -4.909], [3.265, 3.753, -4.925], [-3.252, 3.735, -4.94], [-1.619, 6.562, -4.947], [-1.637, 0.963, -4.921], [0.004, 3.734, -4.94], [1.616, 6.518, -4.924], [-6.478, 3.74, -2.929], [3.239, 3.74, -2.929], [-3.239, 3.74, -2.929], [-1.619, 6.545, -2.929], [-1.619, 0.935, -2.929], [0.0, 3.74, -2.929], [1.619, 6.545, -2.929], [-4.858, 2.805, -2.296], [-3.239, 5.61, -2.296], [-1.619, 2.805, -2.296], [0.0, 5.61, -2.296], [0.0, 0.0, -2.296], [1.619, 2.805, -2.296], [3.239, 5.61, -2.296], [-4.858, 2.805, -0.316], [-3.239, 5.61, -0.316], [-1.619, 2.805, -0.316], [0.0, 5.61, -0.316], [0.0, 0.0, -0.316], [1.619, 2.805, -0.316], [3.239, 5.61, -0.316], [-6.478, 3.74, 0.316], [3.239, 3.74, 0.316], [-3.239, 3.74, 0.316], [-1.619, 6.545, 0.316], [-1.619, 0.935, 0.316], [0.0, 3.74, 0.316], [1.619, 6.545, 0.316], [-6.478, 3.74, 2.296], [3.239, 3.74, 2.296], [-3.239, 3.74, 2.296], [-1.619, 6.545, 2.296], [-1.619, 0.935, 2.296], [0.0, 3.74, 2.296], [1.619, 6.545, 2.296], [-4.858, 2.805, 2.929], [-3.239, 5.61, 2.929], [-1.619, 2.805, 2.929], [0.0, 5.61, 2.929], [0.0, 0.0, 2.929], [1.619, 2.805, 2.929], [3.239, 5.61, 2.929], [-4.858, 2.81, 4.893], [-3.24, 5.627, 4.89], [-1.599, 2.786, 4.894], [-0.008, 5.585, 4.894], [-0.006, -0.028, 4.887], [1.602, 2.836, 4.891], [3.246, 5.604, 4.898], [-6.498, 3.758, 5.493], [3.232, 3.726, 5.555], [-3.217, 3.748, 5.504], [-1.608, 6.528, 5.592], [-1.601, 0.924, 5.552], [-0.013, 3.738, 5.637], [1.605, 6.539, 5.494], [-6.542, 3.8, 7.416], [-3.188, 3.792, 7.435], [1.682, 6.504, 7.445], [3.229, 3.794, 7.523], [-1.65, 0.857, 7.518], [-1.557, 6.496, 7.546], [-0.066, 3.715, 7.608], [-4.881, 2.836, 7.905], [3.227, 5.611, 8.12], [-1.58, 8.387, 8.188], [-3.229, 5.634, 8.187], [-1.696, 2.749, 8.223], [1.602, 2.802, 8.246], [0.077, 5.606, 8.288], [-4.844, 3.043, 9.746], [-2.147, 2.313, 10.061], [-1.348, 8.254, 10.071], [0.695, 5.47, 10.122], [-3.366, 5.909, 10.102], [1.648, 2.983, 10.153], [-4.697, 4.711, 10.718], [-3.836, 1.858, 10.901], [-0.84, 1.202, 11.026], [3.367, 4.569, 11.05], [-1.878, 6.586, 11.08], [-1.352, 3.841, 11.15], [-6.272, 2.848, 11.194], [4.909, 5.245, 11.998], [1.96, 4.448, 12.361], [-0.258, 2.641, 12.385], [1.392, 7.232, 12.391], [-0.827, 5.355, 12.395], [-5.699, 4.422, 12.434], [-2.441, 5.07, 13.949], [-1.892, 2.267, 13.954], [-4.028, 4.763, 13.959], [3.014, 3.215, 13.972], [-0.294, 6.964, 13.972], [-4.541, 3.198, 13.967], [2.482, 5.998, 13.981], [0.794, 1.291, 13.987], [-3.477, 1.944, 13.98], [-0.816, 1.018, 14.007], [5.151, 5.07, 14.018], [-1.893, 6.623, 14.025], [-1.354, 3.825, 14.031], [0.819, 5.707, 14.044], [-6.201, 2.88, 14.041], [1.364, 2.882, 14.05], [3.544, 4.759, 14.05], [0.283, 4.142, 14.061], [-5.654, 4.446, 15.675], [-0.266, 2.579, 15.69], [-1.339, 8.189, 15.674], [-2.963, 3.513, 15.666], [4.06, 6.322, 15.675], [-3.501, 6.31, 15.675], [1.364, 7.254, 15.676], [1.898, 4.449, 15.694], [-0.808, 5.386, 15.689], [-6.192, 2.891, 17.276], [-0.801, 1.02, 17.283], [-1.882, 6.629, 17.283], [-3.503, 1.957, 17.277], [3.519, 4.759, 17.283], [-4.044, 4.754, 17.277], [0.82, 5.698, 17.284], [1.364, 2.885, 17.283], [-1.347, 3.824, 17.279], [-5.658, 4.444, 17.923], [-0.261, 2.577, 17.92], [-1.338, 8.187, 17.917], [-2.964, 3.511, 17.915], [4.055, 6.318, 17.916], [-3.502, 6.313, 17.917], [1.358, 7.253, 17.92], [1.898, 4.446, 17.923], [-0.802, 5.382, 17.92], [-6.198, 2.891, 19.502], [-0.801, 1.021, 19.502], [-1.881, 6.631, 19.502], [-3.5, 1.956, 19.502], [3.518, 4.761, 19.502], [-4.04, 4.76, 19.503], [0.818, 5.696, 19.504], [1.359, 2.89, 19.504], [-1.342, 3.826, 19.502], [-5.659, 4.45, 21.204], [-0.261, 2.58, 21.203], [-1.34, 8.19, 21.204], [-2.96, 3.515, 21.202], [4.058, 6.32, 21.203], [-3.499, 6.32, 21.204], [1.359, 7.255, 21.204], [1.899, 4.45, 21.202], [-0.801, 5.385, 21.203], [0.819, 1.333, 21.206], [-1.88, 2.268, 21.205], [5.138, 5.074, 21.206], [-4.579, 3.203, 21.206], [2.439, 6.009, 21.205], [2.979, 3.203, 21.205], [-0.261, 6.944, 21.206], [0.279, 4.138, 21.204], [-2.42, 5.074, 21.205], [-6.202, 2.893, 22.904], [-0.804, 1.023, 22.905], [-1.884, 6.634, 22.905], [-3.502, 1.958, 22.9], [3.514, 4.763, 22.902], [-4.042, 4.763, 22.901], [0.816, 5.697, 22.901], [1.356, 2.894, 22.902], [-1.343, 3.828, 22.9], [-5.663, 4.452, 24.486], [-0.263, 2.581, 24.485], [-1.346, 8.189, 24.495], [-2.965, 3.515, 24.485], [4.05, 6.318, 24.488], [-3.507, 6.32, 24.488], [1.354, 7.252, 24.483], [1.894, 4.449, 24.472], [-0.803, 5.382, 24.485]]}, "structure_relaxed_in_r2scan": {"lattice_angstrom": [[6.478, 5.61, 0.0], [-8.097, 2.805, 0.0], [3.545, 1.75, 41.506]], "species": ["B", "B", "B", "B", "B", "B", "B", "B", "B", "W", "W", "W", "W", "W", "W", "W", "W", "W", "B", "B", "B", "B", "B", "B", "B", "B", "B", "B", "B", "B", "B", "B", "B", "B", "B", "B", "W", "Zn", "Zn", "Zn", "Zn", "Zn", "O", "O", "O", "O", "O", "O", "O", "Zn", "Zn", "Zn", "Zn", "Zn", "Zn", "O", "O", "O", "O", "O", "O", "O", "Zn", "Zn", "Zn", "Zn", "Zn", "Zn", "Zn", "Zn", "Zn", "Zn", "O", "O", "O", "O", "O", "O", "O", "Zn", "Zn", "Zn", "Zn", "Zn", "Zn", "Zn", "O", "O", "O", "O", "O", "O", "O", "Zn", "Zn", "Zn", "Zn", "Zn", "Zn", "Zn", "O", "O", "O", "O", "O", "O", "O", "Zn", "Zn", "Zn", "Zn", "Zn", "Zn", "Zn", "O", "O", "O", "O", "O", "O", "O", "Zn", "Zn", "Zn", "Zn", "Zn", "Zn", "Zn", "O", "O", "O", "O", "O", "O", "O", "Zn", "Zn", "Zn", "Zn", "Zn", "Zn", "Zn", "O", "O", "O", "O", "O", "O", "O", "Zn", "Zn", "Zn", "Zn", "Zn", "Zn", "O", "O", "O", "O", "O", "O", "O", "Zn", "W", "W", "W", "W", "W", "B", "B", "B", "B", "B", "B", "B", "B", "B", "B", "B", "B", "B", "B", "B", "B", "B", "B", "W", "W", "W", "W", "W", "W", "W", "W", "W", "B", "B", "B", "B", "B", "B", "B", "B", "B", "B", "B", "B", "B", "B", "B", "B", "B", "B", "W", "W", "W", "W", "W", "W", "W", "W", "W", "B", "B", "B", "B", "B", "B", "B", "B", "B", "B", "B", "B", "B", "B", "B", "B", "B", "B", "W", "W", "W", "W", "W", "W", "W", "W", "W", "B", "B", "B", "B", "B", "B", "B", "B", "B"], "cartesian_positions_angstrom": [[-5.423, 4.884, -16.348], [2.133, 4.883, -16.349], [-3.271, 6.752, -16.355], [-7.583, 3.01, -16.352], [-0.564, 5.822, -16.351], [-4.888, 2.08, -16.349], [-0.029, 3.01, -16.341], [-2.186, 1.148, -16.34], [-2.722, 3.946, -16.342], [1.048, 1.757, -14.736], [2.667, 6.448, -14.735], [5.381, 5.516, -14.74], [-1.646, 2.705, -14.74], [0.5, 4.578, -14.741], [-4.346, 3.623, -14.742], [-2.179, 5.501, -14.737], [-0.027, 7.379, -14.728], [3.204, 3.636, -14.712], [-2.199, 1.12, -13.084], [-2.733, 3.966, -13.069], [-3.3, 2.382, -13.001], [-0.015, 3.012, -13.052], [-1.106, 4.293, -12.98], [-0.543, 1.422, -13.02], [-4.902, 2.08, -13.088], [-7.573, 2.994, -13.086], [1.595, 3.328, -13.068], [-0.566, 5.831, -13.096], [-5.435, 4.877, -13.054], [-3.255, 6.751, -13.064], [1.053, 6.123, -13.077], [2.128, 4.894, -13.046], [3.743, 5.182, -13.082], [-3.816, 5.198, -13.103], [-1.659, 7.068, -13.041], [-5.954, 3.33, -13.048], [-1.657, 2.649, -11.651], [3.232, 5.609, -10.906], [-4.881, 2.797, -10.917], [-3.398, 5.776, -11.04], [0.149, 5.69, -11.034], [0.038, 0.027, -10.911], [-3.204, 3.708, -10.127], [-1.594, 1.029, -10.211], [-0.058, 3.76, -10.123], [1.657, 6.562, -10.124], [-1.649, 6.48, -10.064], [3.187, 3.772, -10.099], [-6.471, 3.757, -10.119], [1.63, 2.797, -10.904], [-1.651, 4.612, -9.403], [1.604, 6.473, -8.178], [-1.614, 6.722, -8.011], [3.315, 3.763, -8.158], [-6.489, 3.746, -8.173], [1.747, 2.773, -7.465], [-0.047, 5.57, -7.556], [-4.976, 2.705, -7.465], [-1.676, 8.548, -7.499], [3.27, 5.635, -7.54], [-3.182, 5.56, -7.56], [-1.628, 2.9, -7.575], [0.175, 3.647, -8.033], [-1.661, 1.031, -8.249], [-3.437, 3.634, -8.024], [-4.889, 2.771, -5.473], [-3.229, 5.602, -5.535], [-1.624, 2.82, -5.548], [-0.007, 5.602, -5.534], [-0.024, 0.04, -5.5], [1.656, 2.802, -5.473], [3.248, 5.617, -5.551], [-6.486, 3.738, -4.897], [3.272, 3.752, -4.917], [-3.255, 3.732, -4.934], [-1.618, 6.562, -4.939], [-1.64, 0.968, -4.914], [0.005, 3.731, -4.932], [1.614, 6.509, -4.913], [-6.478, 3.74, -2.929], [3.239, 3.74, -2.929], [-3.239, 3.74, -2.929], [-1.619, 6.545, -2.929], [-1.619, 0.935, -2.929], [0.0, 3.74, -2.929], [1.619, 6.545, -2.929], [-4.858, 2.805, -2.296], [-3.239, 5.61, -2.296], [-1.619, 2.805, -2.296], [0.0, 5.61, -2.296], [0.0, 0.0, -2.296], [1.619, 2.805, -2.296], [3.239, 5.61, -2.296], [-4.858, 2.805, -0.316], [-3.239, 5.61, -0.316], [-1.619, 2.805, -0.316], [0.0, 5.61, -0.316], [0.0, 0.0, -0.316], [1.619, 2.805, -0.316], [3.239, 5.61, -0.316], [-6.478, 3.74, 0.316], [3.239, 3.74, 0.316], [-3.239, 3.74, 0.316], [-1.619, 6.545, 0.316], [-1.619, 0.935, 0.316], [0.0, 3.74, 0.316], [1.619, 6.545, 0.316], [-6.478, 3.74, 2.296], [3.239, 3.74, 2.296], [-3.239, 3.74, 2.296], [-1.619, 6.545, 2.296], [-1.619, 0.935, 2.296], [0.0, 3.74, 2.296], [1.619, 6.545, 2.296], [-4.858, 2.805, 2.929], [-3.239, 5.61, 2.929], [-1.619, 2.805, 2.929], [0.0, 5.61, 2.929], [0.0, 0.0, 2.929], [1.619, 2.805, 2.929], [3.239, 5.61, 2.929], [-4.855, 2.805, 4.898], [-3.237, 5.619, 4.893], [-1.602, 2.784, 4.899], [-0.012, 5.581, 4.899], [-0.011, -0.035, 4.89], [1.597, 2.829, 4.894], [3.248, 5.599, 4.905], [-6.499, 3.748, 5.477], [3.232, 3.717, 5.538], [-3.219, 3.744, 5.509], [-1.612, 6.524, 5.59], [-1.602, 0.922, 5.548], [-0.016, 3.732, 5.63], [1.605, 6.532, 5.484], [-6.543, 3.771, 7.406], [-3.196, 3.798, 7.452], [1.675, 6.488, 7.443], [3.227, 3.771, 7.512], [-1.652, 0.862, 7.527], [-1.575, 6.49, 7.557], [-0.061, 3.705, 7.609], [-4.879, 2.818, 7.896], [3.227, 5.593, 8.084], [-1.587, 8.38, 8.185], [-3.238, 5.632, 8.206], [-1.7, 2.75, 8.225], [1.605, 2.77, 8.208], [0.063, 5.599, 8.272], [-4.859, 3.024, 9.742], [-2.155, 2.346, 10.08], [-1.365, 8.242, 10.073], [0.678, 5.4, 10.095], [-3.427, 5.964, 10.132], [1.638, 3.01, 10.116], [-4.732, 4.706, 10.683], [-3.836, 1.872, 10.908], [-0.816, 1.233, 11.004], [3.415, 4.582, 11.063], [-1.874, 6.578, 11.066], [-1.394, 3.839, 11.19], [-6.286, 2.836, 11.161], [4.932, 5.28, 12.013], [1.908, 4.438, 12.317], [-0.258, 2.657, 12.403], [1.392, 7.262, 12.409], [-0.817, 5.367, 12.414], [-5.674, 4.415, 12.449], [-2.44, 5.078, 13.967], [-1.89, 2.275, 13.973], [-4.029, 4.775, 13.975], [3.025, 3.224, 13.901], [-0.301, 6.979, 13.939], [-4.531, 3.206, 13.942], [2.496, 6.004, 13.907], [0.79, 1.288, 13.944], [-3.476, 1.944, 13.992], [-0.817, 1.027, 13.984], [5.147, 5.078, 14.038], [-1.894, 6.629, 14.01], [-1.358, 3.833, 14.027], [0.826, 5.712, 14.019], [-6.2, 2.886, 14.03], [1.369, 2.888, 14.031], [3.529, 4.76, 14.039], [0.288, 4.151, 14.079], [-5.644, 4.454, 15.704], [-0.26, 2.578, 15.706], [-1.321, 8.198, 15.661], [-2.98, 3.513, 15.668], [4.052, 6.321, 15.676], [-3.511, 6.312, 15.673], [1.379, 7.26, 15.708], [1.904, 4.453, 15.702], [-0.804, 5.402, 15.705], [-6.187, 2.896, 17.297], [-0.8, 1.024, 17.296], [-1.882, 6.636, 17.296], [-3.493, 1.959, 17.298], [3.522, 4.765, 17.3], [-4.036, 4.765, 17.296], [0.819, 5.702, 17.305], [1.36, 2.892, 17.302], [-1.34, 3.831, 17.305], [-5.655, 4.451, 17.899], [-0.264, 2.582, 17.902], [-1.337, 8.194, 17.898], [-2.961, 3.517, 17.894], [4.063, 6.32, 17.891], [-3.498, 6.324, 17.892], [1.364, 7.259, 17.898], [1.896, 4.452, 17.916], [-0.804, 5.391, 17.902], [-6.202, 2.894, 19.506], [-0.794, 1.02, 19.513], [-1.877, 6.64, 19.518], [-3.493, 1.959, 19.526], [3.51, 4.76, 19.498], [-4.035, 4.766, 19.526], [0.819, 5.7, 19.527], [1.36, 2.895, 19.525], [-1.342, 3.83, 19.502], [-5.653, 4.451, 21.226], [-0.258, 2.582, 21.222], [-1.335, 8.192, 21.238], [-2.955, 3.517, 21.24], [4.064, 6.32, 21.216], [-3.494, 6.324, 21.218], [1.363, 7.259, 21.222], [1.902, 4.452, 21.236], [-0.799, 5.387, 21.221], [0.82, 1.335, 21.235], [-1.879, 2.271, 21.23], [5.14, 5.075, 21.225], [-4.576, 3.206, 21.232], [2.441, 6.011, 21.229], [2.981, 3.206, 21.226], [-0.26, 6.946, 21.236], [0.28, 4.14, 21.221], [-2.419, 5.075, 21.232], [-6.198, 2.892, 22.936], [-0.804, 1.03, 22.947], [-1.882, 6.625, 22.951], [-3.496, 1.953, 22.941], [3.518, 4.761, 22.929], [-4.041, 4.767, 22.937], [0.818, 5.698, 22.947], [1.355, 2.893, 22.95], [-1.335, 3.831, 22.947], [-5.664, 4.45, 24.56], [-0.264, 2.581, 24.556], [-1.345, 8.19, 24.579], [-2.963, 3.517, 24.565], [4.055, 6.32, 24.56], [-3.501, 6.32, 24.558], [1.353, 7.256, 24.556], [1.899, 4.451, 24.557], [-0.804, 5.386, 24.56]]}}], "notes_on_the_results": {"notes": ["at electron barriers under 0.37 eV the Fermi level is inside r²SCAN's own conduction band, whose electrons may hold the barrier up", "the search could add or remove atoms at the chemical potentials given, as if from a reservoir, and the interface energy includes what that gained; had the two crystals been their only source, with pure elements left over, the same cells would give 2.23 J/m², or less if those elements reacted in turn"]}, "run_times": ["structure search with the learned potential PET-MAD, 2 runs (112 to 258 atoms): 922 to 1,857 s each on 16 vCPUs (AMD EPYC).", "r²SCAN relaxation in our DFT code (258 atoms): 385 s on 16 vCPUs (AMD EPYC).", "r²SCAN single point in our DFT code (258 atoms): 697 s on 60 vCPUs (Intel Xeon)."]}